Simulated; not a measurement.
{"formula": "Na2ZnV2O7", "space_group": "P-42_1m", "property": "band gap under pressure", "method": {"name": "r²SCAN, from cells of slightly less and more volume with the shape and atoms relaxed, at 0 K", "program": "dft", "known_error": "In our tests of r²SCAN on nine mostly stiff crystals without moments, the gap's dE/d ln V was on average 1.0 eV from the measured one and its dE/dP 7 meV per GPa, though a soft crystal's error per GPa can be many times that."}, "notes": ["The remaining notes are on the crystal's structure and ground state.", "In a chromate or an alkali metal's vanadate, the gap in r²SCAN can be too wide, as four were by 15 to 23% in our tests."], "caution": "Some of these results are doubtful; see the notes after them.", "structure": {"cell": {"a": 8.248, "c": 5.062}, "sites": [["Na", "4e", 0.1639, 0.6639, 0.4915], ["Zn", "2a", 0, 0, 0], ["V", "4e", 0.3548, 0.8548, 0.0776], ["O", "2c", 0, 0.5, 0.7975], ["O", "4e", 0.3526, 0.8526, 0.7527], ["O", "8f", 0.0954, 0.171, 0.7924]], "relaxed_in": "r²SCAN", "starting_structure": "a calculated one from the Materials Project"}, "values": {"gap_slope_with_pressure_meV_per_GPa": -7.3, "gap_slope_with_log_volume_eV": 0.31, "least_direct_gap_slope_with_log_volume_eV": 0.4, "hydrostatic_bulk_modulus_GPa": 42.7}, "ground_state": {"method": "r²SCAN", "program": "dft", "energy_above_hull_meV_per_atom": 12, "band_gap_eV": 3.58, "magnetic_order": "none"}, "notes_on_the_results": {"notes": ["With 2% less and more volume (steps of 0.02 in ln V), and the shape and atoms relaxed, the pressure changes by +0.90 and −0.81 GPa, which is a bulk modulus of 42.7 GPa. Each 1% of volume changes a by 0.20% and c by 0.60%.", "The r²SCAN gap changes by −7 meV when squeezed and by +6 meV when stretched, so dE/d ln V is 0.31 eV and dE/dP is −7.3 meV per GPa.", "The least direct gap changes by −8 meV when squeezed and by +7 meV when stretched, so its dE/d ln V is 0.40 eV and its dE/dP is −9.3 meV per GPa.", "Its elastic constants didn't settle whether the structure is mechanically stable, and these results are for it with its symmetry kept.", "A slope of under 1 eV in the volume is within the method's error, so even its sign is unsure."]}, "run_times": {"this_property": ["r²SCAN relaxation in a fixed cell, 5 runs (24 atoms, 128 k-points): from 18 s (2 steps) to 47 s (6 steps) on 16 vCPUs (AMD EPYC), summing to 2.5 min.", "r²SCAN single point with band energies, 3 runs (24 atoms, 24 k-points, bands at 32 k-points): 10 to 12 s each on 16 vCPUs (AMD EPYC), summing to 33 s.", "Together these used 50 vCPU-minutes."]}}